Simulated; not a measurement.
{"formula": "YPd5Si2", "space_group": "Immm", "property": "orbital make-up of the electronic states", "method": {"name": "r²SCAN, with Löwdin's projections of the states", "program": "our DFT code", "known_error": "In our tests on 61 crystals, our DFT code and VASP agreed within 0.05 eV on a centre and 1 point on a share nine times in ten, but another choice of orbitals often changes a share by 10 to 60% of itself, and typically moves a centre by 0.1 eV, or by 0.3 for an early metal's d and 0.7 for a metal's p."}, "notes": ["Our DFT code projects the states on free atoms' orbitals, made orthogonal by Löwdin's method, and our own script averages over energy, so counts and shares are approximate.", "A shell's centre is the mean energy of the middle 80% of its filled states, over all its element's atoms, and its marks are the means around their 10% and 90% points. Its count includes its share of the bonds, so a formally empty shell has one too.", "Energies are from the Fermi level, and states are counted down to −12 eV, or −17 for Y 4d and Si 3p. A shell may have gaps between its marks, so its centre is a mean and needn't be a level. Weight in a distant band can pull a mark far out, and the centre too.", "Densities of states are of both spins, and are converged to about 5%, except beside narrow peaks and in dips. Those at the Fermi level are averaged over about 0.1 eV, so beside a steep edge they take in its tail.", "The rest of the states lies in shells that aren't named, such as most elements' outer s, or in no orbital, as between the atoms. Most metals' empty p shells aren't projected on, so their neighbours' counts and shares take in part of that weight.", "The d shell of Y is wide enough to take in part of the neighbours' states, so its weight in the filled states and at the Fermi level can be too high."], "values": {"filled_shells": {"Y 4d": {"electrons_per_atom": 1.9, "centre_eV": -2.71, "lower_mark_eV": -6.7, "upper_mark_eV": -0.4}, "Pd 4d": {"electrons_per_atom": 9.3, "centre_eV": -3.68, "lower_mark_eV": -5.7, "upper_mark_eV": -1.8}, "Si 3p": {"electrons_per_atom": 2.8, "centre_eV": -4.29, "lower_mark_eV": -6.3, "upper_mark_eV": -0.8}}, "states_at_the_fermi_level_per_eV_per_atom": 0.38, "mean_states_per_eV_per_atom_in_ranges_from_the_fermi_level": {"−1.5 to 0 eV": 0.43, "−0.3 to 0 eV": 0.32, "0 to 0.3 eV": 0.45, "0 to 1.5 eV": 0.46}, "shares_at_the_fermi_level_percent": {"Pd 4d": 44, "Si 3p": 26, "Y 4d": 15, "the rest": 15}, "states_at_the_fermi_level_per_eV_per_atom_of_its_element": {"Y 4d": 0.46, "Pd 4d": 0.27, "Si 3p": 0.4}}, "structure": {"cell": {"a": 3.838, "b": 7.011, "c": 9.702}, "sites": [["Y", "2a", 0, 0, 0], ["Pd", "2d", 0.5, 0, 0.5], ["Pd", "8l", 0, 0.1982, 0.3503], ["Si", "4j", 0.5, 0, 0.2545]], "relaxed_in": "r²SCAN", "starting_structure": "a calculated one from the Alexandria database"}, "ground_state": {"method": "r²SCAN", "program": "our DFT code", "energy_above_hull_meV_per_atom": 65, "magnetic_order": "none"}, "notes_on_the_results": {"notes": ["Within 1.5 eV of the Fermi level the density of states, per eV and atom and averaged over about 0.1 eV, is highest (0.68) at −1.45 eV. Within 1.5 eV of the Fermi level it is lowest (0.30) at −0.25 eV."]}, "run_times": {"this_property": ["Our DFT code, r²SCAN single point with density of states (8 atoms, 11×11×11 k-mesh, 20×20×20 k-mesh for the density of states): 48 s on 16 vCPUs (AMD EPYC)."]}}